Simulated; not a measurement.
{"formula": "Sr2RhRuO6", "space_group": "R-3", "property": "phonon spectrum", "method": {"name": "harmonic phonons by finite displacements in r²SCAN", "program": "The DFT code for the forces and phonopy 4.13 for the interpolation, with our own scripts for the force constants and sums", "known_error": "In our tests of r²SCAN on magnetic insulators, mostly with a U, the highest optical frequency at Γ, without any longitudinal shift, was typically 1% from the measured one and at worst 35% (17 crystals), and the entropy, which lacks the spins' part, up to 22% too low (4)."}, "notes": ["The force constants are from frozen waves at 4 distinct wavevectors, on a superlattice that is at least 11 Å across.", "The sums over the modes are given whether or not the crystal survives to each temperature, and leave out anharmonicity, thermal expansion and the spins' part.", "An instability between the calculated wavevectors could be missed, as could a weak one to a uniform strain.", "The Debye temperature is that of a Debye spectrum with the same mean frequency, and can lie far from the usual one, which rests on the sound waves.", "The dispersion's lines are in the reciprocal axes of the conventional cell, and run from Γ up to the wave that doubles the primitive cell. A point with * is interpolated, which is least sure for the lowest branches, and can make a real mode imaginary. Without the LO–TO splitting, its longitudinal modes may be too low at ζ = 0, and any interpolated point is less sure.", "Wavevectors q are in the reciprocal axes of the conventional cell.", "The remaining notes are on the crystal's structure and ground state.", "r²SCAN can choose the wrong magnetic order, or give one to a crystal that really has none."], "caution": "Some of these results are doubtful; see the notes after them.", "structure": {"cell": {"a": 5.618, "c": 13.327}, "sites": [["Sr", "6c", 0, 0, 0.2494], ["Rh", "3a", 0, 0, 0], ["Ru", "3b", 0, 0, 0.5], ["O", "18f", 0.0074, 0.4427, 0.2492]], "relaxed_in": "r²SCAN", "starting_structure": "a calculated one from the Alexandria database"}, "values": {"has_imaginary_modes": false, "highest_frequency_cm-1": 709, "optical_frequencies_at_gamma_cm-1": [79, 79, 131, 131, 157, 157, 174, 174, 216, 216, 236, 275, 286, 286, 291, 319, 364, 364, 375, 394, 394, 513, 542, 542, 652, 652, 704], "frequencies_at_zone_boundary_cm-1": {"q = (0, 1/2, 1)": [77, 97, 107, 113, 116, 124, 142, 152, 170, 183, 188, 217, 224, 247, 262, 279, 286, 319, 332, 349, 382, 398, 420, 439, 521, 531, 539, 653, 673, 697], "q = (1/2, 0, 1/2)": [81, 84, 103, 108, 121, 127, 155, 157, 167, 176, 214, 217, 230, 238, 248, 261, 288, 291, 356, 360, 378, 378, 409, 434, 595, 603, 623, 633, 668, 682], "q = (0, 0, 3/2)": [104, 107, 107, 107, 107, 120, 185, 185, 185, 185, 209, 211, 255, 255, 256, 256, 312, 313, 362, 371, 372, 372, 383, 383, 600, 600, 632, 632, 660, 676]}, "dispersion_cm-1": {"(ζ, 0, 0)": {"ζ = 0": [0, 0, 0, 79, 79, 131, 131, 157, 157, 174, 174, 216, 216, 236, 275, 286, 286, 291, 319, 364, 364, 375, 394, 394, 513, 542, 542, 652, 652, 704], "ζ = 3/4*": [88, 98, 103, 116, 122, 127, 153, 168, 172, 181, 182, 233, 235, 246, 252, 275, 289, 315, 335, 356, 381, 385, 398, 421, 539, 594, 626, 629, 644, 704], "ζ = 3/2": [77, 97, 107, 113, 116, 124, 142, 152, 170, 183, 188, 217, 224, 247, 262, 279, 286, 319, 332, 349, 382, 398, 420, 439, 521, 531, 539, 653, 673, 697]}, "(ζ, ζ, 0)": {"ζ = 0": [0, 0, 0, 79, 79, 131, 131, 157, 157, 174, 174, 216, 216, 236, 275, 286, 286, 291, 319, 364, 364, 375, 394, 394, 513, 542, 542, 652, 652, 704], "ζ = 1/3*": [79, 91, 99, 111, 120, 121, 157, 161, 170, 189, 202, 215, 222, 235, 252, 277, 286, 298, 349, 353, 381, 386, 431, 436, 537, 564, 596, 636, 675, 699], "ζ = 1/2": [77, 97, 107, 113, 116, 124, 142, 152, 170, 183, 188, 217, 224, 247, 262, 279, 286, 319, 332, 349, 382, 398, 420, 439, 521, 531, 539, 653, 673, 697]}, "(0, 0, ζ)": {"ζ = 0": [0, 0, 0, 79, 79, 131, 131, 157, 157, 174, 174, 216, 216, 236, 275, 286, 286, 291, 319, 364, 364, 375, 394, 394, 513, 542, 542, 652, 652, 704], "ζ = 3/4*": [73, 73, 106, 106, 113, 116, 142, 170, 170, 176, 176, 231, 231, 248, 276, 276, 286, 314, 327, 368, 368, 377, 390, 390, 562, 562, 571, 650, 650, 706], "ζ = 3/2": [104, 107, 107, 107, 107, 120, 185, 185, 185, 185, 209, 211, 255, 255, 256, 256, 312, 313, 362, 371, 372, 372, 383, 383, 600, 600, 632, 632, 660, 676]}}, "density_of_states": {"bin_width_cm-1": 40, "percent_of_modes": [0, 2, 14, 10, 11, 8, 9, 7, 5, 9, 6, 0, 0, 5, 4, 3, 5, 3]}, "mean_frequency_cm-1": 309, "mean_frequency_by_element_cm-1": {"Sr": 136, "Rh": 232, "Ru": 252, "O": 390}, "debye_temperature_of_the_mean_frequency_K": 594, "widest_gap_cm-1": 74, "branch_groups": [{"branches": 24, "range_cm-1": [0, 439], "kinetic_energy_percent": {"O": 51, "Sr": 25, "Rh": 12, "Ru": 12}}, {"branches": 6, "range_cm-1": [513, 709], "kinetic_energy_percent": {"O": 95}}], "zero_point_energy_meV_per_atom": 57.6, "vibrational_free_energy_meV_per_atom": {"50 K": 57, "100 K": 56, "200 K": 45, "298 K": 26, "600 K": -71, "1000 K": -255}, "vibrational_entropy_J_per_K_mol_atoms": {"50 K": 1.4, "100 K": 5.8, "200 K": 14.9, "298 K": 22.3, "600 K": 37.8, "1000 K": 50.1}, "isochoric_heat_capacity_J_per_K_mol_atoms": {"50 K": 3.5, "100 K": 9.5, "200 K": 16.8, "298 K": 20.2, "600 K": 23.5, "1000 K": 24.4}, "isochoric_specific_heat_at_298_K_J_per_g_K": 0.425, "mean_on_site_force_constant_N_per_m": {"Sr": 115, "Rh": 387, "Ru": 465, "O": 174}, "rms_displacement_along_one_axis_at_298_K_Å": {"Sr": 0.081, "Rh": 0.051, "Ru": 0.051, "O": 0.092}, "rms_displacement_along_one_axis_at_0_K_Å": {"Sr": 0.04, "Rh": 0.029, "Ru": 0.029, "O": 0.06}, "rms_displacement_by_axis_at_298_K_Å": {"Sr": {"c": 0.085, "perpendicular to c": 0.079}, "Rh": {"c": 0.052, "perpendicular to c": 0.051}, "Ru": {"c": 0.052, "perpendicular to c": 0.05}, "O": {"c": 0.103, "perpendicular to c": 0.086}}}, "ground_state": {"method": "r²SCAN", "program": "dft", "energy_above_hull_meV_per_atom": 0, "magnetic_order": "ferromagnetic"}, "notes_on_the_results": {"notes": ["With so small a gap the electrons are smeared by 0.15 eV, as a metal's are, which can put some of them across it.", "The band gap in r²SCAN is too small for Born charges, so the LO–TO splitting is left out near Γ, and the top of each band of modes may be too low. So may the highest frequency, and any gap between the bands may be too wide or not be real.", "The zone's boundary is listed only where a wave doubles the cell. The softest mode there has 52% of its kinetic energy on Sr and 48% on O. O moves furthest.", "The forces are those of its calculated ferromagnetic order at 0 K.", "The remaining notes are on the crystal's structure and ground state.", "Without a U, the gap in r²SCAN of a compound with moments on an open d shell can be several times too narrow.", "The ground state leaves out spin–orbit coupling, which is strong on Ru, and can change or remove the moments, and with them the order and any gap."]}, "run_times": {"this_property": ["r²SCAN single point, 51 runs (spin-polarised): from 13 s (10 atoms, 8×8×8 k-mesh) to 88 s (20 atoms, 256 k-points) on 16 vCPUs (AMD EPYC), summing to 47 min.", "phonopy, phonon spectrum and thermal properties from given force constants (10 atoms): 1 s on 4 vCPUs (AMD EPYC).", "phonopy, phonon density of states from given force constants (10 atoms): 1 s on 4 vCPUs (AMD EPYC).", "phonopy, phonon dispersion from given force constants (10 atoms): 1 s on 4 vCPUs (AMD EPYC).", "Together these used 13 vCPU-hours."]}}